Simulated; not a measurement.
{"series": "Core levels after adsorption of the C2 hydrocarbons on Ir(111), with a quarter layer of O in fcc hollows (2×2)", "what_changes": "the order of the C–C bond", "about": "These values are gathered from the members' own records, and the series may have further members that aren't given here. A pair of members is compared in the methods that have both. The methods disagree on it if two put it in opposite orders, each by more than any stated margin, and it's otherwise too close to tell if one is within that margin. Signs are counted likewise. A percentage is null where the mean size is within the margin. Agreement between methods doesn't show that they're right.", "quantities": [{"quantity": "C 1s binding energy from the Fermi level, in eV", "methods_and_checks": ["Plane-wave PAW DFT in VASP 6.6.1, as the difference of total energies with and without a core hole, corrected on a surface for the hole's periodic images. Each functional takes the same structure, which r²SCAN+rVV10 in our DFT code relaxed, mostly from a learned potential's proposal. Each element's binding energies are tied to one measured line, so the functionals' agreement on their size shows little, and it's their changes between members that test them. The runs have a frozen core, and on our test molecules r²SCAN's 2p shifts of Al, Si, P and S were on average 6 to 7% larger than all-electron PySCF's, by up to 0.6 eV, and some metals' were off by as large a share or more. A small shift whose initial- and final-state parts nearly cancel can be off by a larger one. A member with unlike atoms of an element gives the sort that its note names. Unless the quantity names an element, that atom can be of another element from one member to the next, as the one that binds comes first. Outside metals each face has its own zero, its vacuum level, so a change of binding energy between faces includes that of their potentials, and spectra wouldn't show it as it stands. Members can differ in their site and coverage, and their own records have the known errors."], "members": [{"member": "C2H6", "note": "1s of C in C2H6, bonded to 3 H and C; the mean of 1 at 283.87 and 1 at 283.48 in r²SCAN", "r²SCAN": 283.68, "RPBE": 283.78, "PBEsol": 283.66}, {"member": "C2H4", "note": "1s of C in C2H4, bonded to 2 H and C, and to Ir of the surface", "r²SCAN": 283.57, "RPBE": 283.63, "PBEsol": 283.67}, {"member": "C2H2", "note": "1s of C in C2H2, bonded to H and C, and to 2 Ir of the surface", "r²SCAN": 283.36, "RPBE": 283.46, "PBEsol": 283.59}], "agreement": {"margin": 0.1, "all methods": {"on_each_member's_sign": {"agree": 3, "disagree": 0}, "on_each_pair's_order": {"agree": 0, "disagree": 0, "too_close_to_tell": 3}}, "RPBE against r²SCAN": {"on_each_member's_sign": {"agree": 3, "disagree": 0}, "on_each_pair's_order": {"agree": 3, "disagree": 0}, "mean_difference": 0.0867, "mean_absolute_difference_as_percent_of_the_mean_size": 0.0, "mean_absolute_difference_in_changes_between_members_as_percent_of_their_mean_size": 12.5}, "PBEsol against r²SCAN": {"on_each_member's_sign": {"agree": 3, "disagree": 0}, "on_each_pair's_order": {"agree": 0, "disagree": 0, "too_close_to_tell": 3}, "mean_difference": 0.103, "mean_absolute_difference_as_percent_of_the_mean_size": 0.0, "mean_absolute_difference_in_changes_between_members_as_percent_of_their_mean_size": 78.1}}}, {"quantity": "shift of the named atom's line from the free molecule's, in eV", "methods_and_checks": ["Plane-wave PAW DFT in VASP 6.6.1, as the difference of total energies with and without a core hole, corrected on a surface for the hole's periodic images. Each functional takes the same structure, which r²SCAN+rVV10 in our DFT code relaxed, mostly from a learned potential's proposal. Each element's binding energies are tied to one measured line, so the functionals' agreement on their size shows little, and it's their changes between members that test them. The runs have a frozen core, and on our test molecules r²SCAN's 2p shifts of Al, Si, P and S were on average 6 to 7% larger than all-electron PySCF's, by up to 0.6 eV, and some metals' were off by as large a share or more. A small shift whose initial- and final-state parts nearly cancel can be off by a larger one. A member with unlike atoms of an element gives the sort that its note names. Unless the quantity names an element, that atom can be of another element from one member to the next, as the one that binds comes first. Outside metals each face has its own zero, its vacuum level, so a change of binding energy between faces includes that of their potentials, and spectra wouldn't show it as it stands. Members can differ in their site and coverage, and their own records have the known errors."], "members": [{"member": "C2H6", "note": "1s of C in C2H6, bonded to 3 H and C; the mean of 1 at -1.14 and 1 at -1.54 in r²SCAN; counted from free C2H6's C bonded to 3 H and C", "r²SCAN": -1.34, "RPBE": -1.46, "PBEsol": -1.37}, {"member": "C2H4", "note": "1s of C in C2H4, bonded to 2 H and C, and to Ir of the surface; counted from free C2H4's C bonded to 2 H and C", "r²SCAN": -1.55, "RPBE": -1.71, "PBEsol": -1.53}, {"member": "C2H2", "note": "1s of C in C2H2, bonded to H and C, and to 2 Ir of the surface; counted from free C2H2's C bonded to H and C", "r²SCAN": -2.29, "RPBE": -2.36, "PBEsol": -2.14}], "agreement": {"margin": 0.1, "all methods": {"on_each_member's_sign": {"agree": 3, "disagree": 0}, "on_each_pair's_order": {"agree": 3, "disagree": 0}}, "RPBE against r²SCAN": {"on_each_member's_sign": {"agree": 3, "disagree": 0}, "on_each_pair's_order": {"agree": 3, "disagree": 0}, "mean_difference": -0.117, "mean_absolute_difference_as_percent_of_the_mean_size": 6.8, "mean_absolute_difference_in_changes_between_members_as_percent_of_their_mean_size": 9.5}, "PBEsol against r²SCAN": {"on_each_member's_sign": {"agree": 3, "disagree": 0}, "on_each_pair's_order": {"agree": 3, "disagree": 0}, "mean_difference": 0.0467, "mean_absolute_difference_as_percent_of_the_mean_size": 3.9, "mean_absolute_difference_in_changes_between_members_as_percent_of_their_mean_size": 18.9}}}, {"quantity": "shift from the substrate's own line, of a surface atom that the species has changed, in eV", "methods_and_checks": ["Plane-wave PAW DFT in VASP 6.6.1, as the difference of total energies with and without a core hole, corrected on a surface for the hole's periodic images. Each functional takes the same structure, which r²SCAN+rVV10 in our DFT code relaxed, mostly from a learned potential's proposal. Each element's binding energies are tied to one measured line, so the functionals' agreement on their size shows little, and it's their changes between members that test them. The runs have a frozen core, and on our test molecules r²SCAN's 2p shifts of Al, Si, P and S were on average 6 to 7% larger than all-electron PySCF's, by up to 0.6 eV, and some metals' were off by as large a share or more. A small shift whose initial- and final-state parts nearly cancel can be off by a larger one. A member with unlike atoms of an element gives the sort that its note names. Unless the quantity names an element, that atom can be of another element from one member to the next, as the one that binds comes first. Outside metals each face has its own zero, its vacuum level, so a change of binding energy between faces includes that of their potentials, and spectra wouldn't show it as it stands. Members can differ in their site and coverage, and their own records have the known errors."], "members": [{"member": "C2H6", "note": "4f7/2 of surface Ir bonded to H and 9 Ir", "r²SCAN": -0.61, "RPBE": -0.61, "PBEsol": -0.58}, {"member": "C2H4", "note": "4f7/2 of surface Ir bonded to 9 Ir, and to 2 C of the species", "r²SCAN": -0.3, "RPBE": -0.3, "PBEsol": -0.3}, {"member": "C2H2", "note": "4f7/2 of surface Ir bonded to 9 Ir, and to C of the species", "r²SCAN": -0.39, "RPBE": -0.38, "PBEsol": -0.37}], "agreement": {"margin": 0.1, "all methods": {"on_each_member's_sign": {"agree": 3, "disagree": 0}, "on_each_pair's_order": {"agree": 2, "disagree": 0, "too_close_to_tell": 1}}, "RPBE against r²SCAN": {"on_each_member's_sign": {"agree": 3, "disagree": 0}, "on_each_pair's_order": {"agree": 2, "disagree": 0, "too_close_to_tell": 1}, "mean_difference": 0.00333, "mean_absolute_difference_as_percent_of_the_mean_size": 0.8, "mean_absolute_difference_in_changes_between_members_as_percent_of_their_mean_size": 3.2}, "PBEsol against r²SCAN": {"on_each_member's_sign": {"agree": 3, "disagree": 0}, "on_each_pair's_order": {"agree": 2, "disagree": 0, "too_close_to_tell": 1}, "mean_difference": 0.0167, "mean_absolute_difference_as_percent_of_the_mean_size": 3.8, "mean_absolute_difference_in_changes_between_members_as_percent_of_their_mean_size": 9.7}}}]}